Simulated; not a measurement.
{"step": "Ru(C2H5)Cp(CO)2* → Ru(cyclo[CCHCHCHCH])(C2H5)(CO)2* + H*", "covered_by": "C2H5*, 8 in the cell, or 5.0 a nm²", "abbreviations": {"Cp": "cyclopentadienyl, C5H5"}, "face": "Ru(0001)", "about": "Part of a network of reactions for the thermal atomic layer deposition of Ru on itself. The slab was cut from the crystal at rev-vdW-DF2's lattice (a = 2.711, c = 4.276 Å), and is 6.4 Å thick, with its lowest 50% of atoms held. In rev-vdW-DF2's tests of this slab with Cl, CO and an adatom, a finer k-mesh than the energies' moved an energy of adsorption by up to 0.01 eV (0.5%), a wider cell (where the site was the same) by 0.01 eV (0.6%), and more held layers by 0.07 eV (3.3%), where the percentages are of those energies' mean size.", "method": "Plane-wave PAW DFT in our DFT code. rev-vdW-DF2 made the structures and vibrations, from starts that learned potentials proposed, and r²SCAN+rVV10, optB88-vdW and RPBE are single points on those structures. optB88-vdW is close kin to rev-vdW-DF2, so their agreement shows little. RPBE has no dispersion, so it binds large fragments too weakly, to the slab and to each other. A star marks what is adsorbed. Energies are electronic, with no zero-point energy unless they say so. PET-MAD ran with D3 dispersion. The slab is Ru100, with its lowest 50 atoms held, in a cell of 1.59 nm² by 25 Å, with a dipole correction. Its k-mesh is 2×2 shifted for structures and 3×3 shifted for energies, which are extrapolated from a Gaussian smearing of 0.2 eV. Each energy had a search for lower electronic states. rev-vdW-DF2's also tested for a magnet, and the other methods have spin only where it found one. In a bond or a structure the slab's atoms are marked (s) and the layer's (l), and z is from the slab's highest atom under the layer alone. Atoms count as bonded within 1.22 times the sum of their covalent radii plus 0.1 Å, and hollows of different stacking aren't told apart. Wavenumbers are with the slab held still, so by the reduced mass the stretch of a bond to one of its atoms is too low, by up to about half where that atom is much the lighter. The layer is held still too, so the stretch of a heavy atom's bond to one of its light atoms can be several times too low. The layer's copies are spectators, and whatever the equation names is added to them. Every structure has that same count, which stay whole on the slab but are arranged anew, and its energy is taken against the layer alone, as its own search arranged it, which needn't be the lowest way. What is added can squeeze the spectators into the rest of a small cell, which can cost more than on a wide face at this coverage. Only a metal atom that is added, bare or in a complex, may bond to spectators, and not if one of its ligands is their like. Any other bond to one counts as another species, and so as another step. Whether such a layer would form, or last at a process's temperature, isn't tested here. Each reactant and product is at its lowest found, in a cell of its own with the whole layer. But Ru(C2H5)Cp(CO)2* was sought by landing the free molecule, so a lower form may lie behind a barrier. A path may pass through such a form, and the values still count from the given one.", "the_layer_alone_in_rev-vdW-DF2": {"copies_by_their_bonds": {"C to 3 Ru; H to 1 Ru (×2)": 6, "C to 1 Ru": 1, "C to 3 Ru; H to 1 Ru": 1}}, "search": "The learned potential PET-MAD began 18 scans and 40 guesses with the bonds half made, tried tops in 64 further arrangements of the spectators, and refined the lowest. DFT tried 3 of its lowest paths, and a lower one may exist. Moves between sites, of the spectators too, are taken to be faster than the step.", "known_errors": ["Against 15 barriers of small molecules on Ru, Rh, Ir and NiAl, derived from measurements (three are those of functionals that match molecular beams, one of them RPBE), the mean absolute error was 0.41 eV (46% of the mean size) in rev-vdW-DF2, 0.50 (55%) in r²SCAN+rVV10, 0.35 (39%) in optB88-vdW and 0.16 (18%) in RPBE. On average rev-vdW-DF2 put the 7 from the gas 0.56 eV (77%) too low, the 5 splittings on the surface 0.29 eV (31%) too low and the 3 recombinations 0.28 eV (22%) too high. In rev-vdW-DF2, 29 differences between them of over 0.2 eV (0.87 on average) were 58% off, and 86% had the right sign. So rev-vdW-DF2 missed our pass mark (0.2 eV and 25%, with differences under 50% off and 85% right in sign). RPBE met it. Trends between faces are barely tested. No measured case had a halogen, a precursor or a large ligand, or was on Mo or a silicide.", "In all 26 whole reactions that were checked against tabulated enthalpies (of metal halides, carbonyls and RuO₄), all four methods put the way from the gaseous precursor to the film too far uphill, by a mean 1.6 to 1.9 eV a molecule (47% to 57% of the mean size). Their spread doesn't show this error, and how it's shared among the steps is unknown.", "That check is of clean faces. Among spectators only two values were checked, water's binding among O on Ru and CO's barrier to burning among O on Rh (with 0.44 of a layer, against the measured 0.5), and the mean absolute error was 0.18 eV (20% of the mean size) in rev-vdW-DF2, 0.33 (37%) in r²SCAN+rVV10, 0.18 (21%) in optB88-vdW and 0.27 (30%) in RPBE. These are too few for a pass.", "A lower arrangement may exist. A fragment that is no step's reactant has seldom had such a start.", "Of 161 random states and tops on covered faces, a search twice as long from another seed found one lower by over 0.1 eV for 29 (18%), by 1.12 eV at most, and only a higher one for 25. It found one for 1 of the 2 that had none.", "In 14 random cases with no spin in the narrower cells, VASP's r²SCAN+rVV10 gave the saddles' heights over their two ends within 0.008 eV of this program's on average (1.0% of their mean size), and 0.04 eV at worst."], "outcome": "The top is a saddle that was converged on DFT's forces, with a negative curvature along its mode. DFT relaxations from its two sides gave the structures before and after it. Those could stop at 0.05 eV/Å, so either may be a shelf and no true minimum.", "top_above_the_reactants_eV": {"covered": {"rev-vdW-DF2": 0.47, "r²SCAN+rVV10": 0.44, "optB88-vdW": 0.69, "RPBE": 0.76, "range": "0.32 eV, 54% of their mean size (0.25 eV without RPBE)"}, "clean": {"rev-vdW-DF2": 0.19, "r²SCAN+rVV10": 0.15, "optB88-vdW": 0.3, "RPBE": 0.49}}, "top_above_the_free_molecule_eV": {"covered": {"rev-vdW-DF2": -0.67, "r²SCAN+rVV10": -1.17, "optB88-vdW": -0.67, "RPBE": 3.45, "range": "4.62 eV, 310% of their mean size (0.50 eV without RPBE)", "signs": "differ, but only by RPBE's"}, "clean": {"rev-vdW-DF2": -2.62, "r²SCAN+rVV10": -3.17, "optB88-vdW": -2.34, "RPBE": 0.15}}, "rise_of_the_top_from_the_clean_face_eV": {"rev-vdW-DF2": 1.95, "r²SCAN+rVV10": 2.0, "optB88-vdW": 1.67, "RPBE": 3.31, "range": "1.64 eV, 73% of their mean size (0.33 eV without RPBE)", "signs": "agree"}, "rates": {"about": "By transition-state theory, at kT/h over the highest in free energy of the top and the two sides, with no tunnelling, diffusion or count of equivalent paths. Where two fragments meet, a constant is per site, and is to be multiplied by both coverages. The adsorbate's atoms vibrate harmonically on a rigid slab, with imaginary modes and those under 50 cm⁻¹ raised to that, which understates the entropy of what is loosely bound. They leave out the layer's own vibrations and the entropy of its arrangements. The products apart have no energy here, so no rise to them is counted.", "°C": [200, 300, 400], "forward": {"rev-vdW-DF2_zero_point_change_to_the_top_eV": -0.18, "rev-vdW-DF2_prefactor_over_the_top_at_300_°C_per_s": "6.2e+12", "log10_rate_constant_per_s": {"rev-vdW-DF2": [9.6, 10.2, 10.7], "r²SCAN+rVV10": [9.9, 10.5, 10.9], "optB88-vdW": [7.2, 8.3, 9.0], "RPBE": [6.5, 7.7, 8.5], "range": [3.4, 2.8, 2.4], "range_without_RPBE": [2.7, 2.2, 1.9]}}, "from_the_gas": {"about": "Of an ideal gas that is trapped at every collision, and then either leaves or takes this step, on 15 sites a nm². It assumes a free way to where the path begins, which may be a ready hole in the layer, so the real chance may be orders of magnitude lower.", "collisions_per_site_and_s_at_10_Pa": [5100.0, 4600.0, 4300.0], "log10_chance_per_collision_if_the_way_in_is_free": {"rev-vdW-DF2": [-0.2, -1.3, -2.2], "r²SCAN+rVV10": [0.0, 0.0, 0.0], "optB88-vdW": [-0.2, -1.2, -2.1], "RPBE": [-43.7, -37.5, -33.0], "range": [43.7, 37.5, 33.0], "range_without_RPBE": [0.2, 1.3, 2.2]}}}, "in_rev-vdW-DF2": {"apart": {"Ru(C2H5)Cp(CO)2*": "Ru to 3 Ru; C to 3 Ru (×2); O to 1 Ru (×2)"}, "along_the_path": {"before": {"eV_against_the_top_on_the_structures_mesh": -0.28, "parting_C17–H18_Å": 1.1, "bonded": "Ru to 3 Ru; C to 3 Ru (×2); O to 1 Ru (×2)"}, "top": {"eV_against_the_top_on_the_structures_mesh": 0.0, "parting_C17–H18_Å": 1.45, "bonded": "Ru to 3 Ru; C to 1 Ru; H to 1 Ru; C to 3 Ru (×2); O to 1 Ru (×2)"}, "after": {"eV_against_the_top_on_the_structures_mesh": -0.69, "parting_C17–H18_Å": 2.55, "bonded": "Ru to 3 Ru; C to 1 Ru; H to 3 Ru; C to 3 Ru (×2); O to 1 Ru (×2)"}}, "at_the_top": {"bonds_to_the_slab_Å": {"Ru1–Ru(s)": [2.76, 2.81, 2.83], "C17–Ru(s)": [2.12], "H18–Ru(s)": [1.68], "C19–Ru(s)": [2.12, 2.17, 2.43], "O20–Ru(s)": [2.16], "C21–Ru(s)": [2.11, 2.19, 2.22], "O22–Ru(s)": [2.13]}, "own_bonds_Å": {"Ru1–C2": 2.19, "C2–C5": 1.52, "Ru1–C9": 2.32, "Ru1–C11": 2.25, "C9–C11": 1.41, "Ru1–C13": 2.24, "C11–C13": 1.44, "Ru1–C15": 2.28, "C13–C15": 1.42, "Ru1–C17": 2.33, "C9–C17": 1.45, "C15–C17": 1.46, "Ru1–C19": 1.98, "C19–O20": 1.25, "Ru1–C21": 2.0, "C21–O22": 1.27}, "bader_charge_e": -1.31, "bader_charges_e": {"Ru1": 0.7, "C2": -0.12, "C5": 0.03, "C9": -0.1, "C11": -0.11, "C13": -0.11, "C15": -0.11, "C17": -0.22, "C19": 0.38, "O20": -1.08, "C21": 0.31, "O22": -1.08}, "work_function_eV": {"the_layer_alone": 3.6, "with_it": 3.72}, "wavenumbers_cm-1": "780i 88 99 109 120 147 154 174 204 207 234 245 260 288 307 322 331 343 363 376 390 411 440 470 494 512 569 583 601 697 777 786 815 821 847 870 928 963 980 1012 1031 1049 1097 1152 1158 1224 1261 1336 1349 1360 1373 1392 1410 1427 1444 1446 1797 2902 2956 2964 2998 3049 3123 3135 3161 3243", "to_the_nearest_spectators_Å": ["H10–H(l) 1.83", "H16–H(l) 1.88", "O22–H(l) 2.00"], "structure_Å": "Ru1 0.00 0.00 2.34; C2 -1.58 0.60 3.74; H3 -1.98 -0.35 4.14; H4 -2.36 1.04 3.12; C5 -1.22 1.55 4.87; H6 -0.72 2.47 4.50; H7 -2.14 1.88 5.39; H8 -0.57 1.10 5.63; C9 1.24 -1.83 3.03; H10 0.95 -2.86 2.87; C11 0.87 -1.04 4.14; H12 0.25 -1.37 4.98; C13 1.50 0.25 3.99; H14 1.45 1.08 4.69; C15 2.23 0.22 2.78; H16 2.77 1.08 2.39; C17 2.06 -1.06 2.11; H18 3.14 -1.88 1.58; C19 -0.37 1.79 1.59; O20 -0.38 2.95 2.09; C21 -1.55 -0.94 1.49; O22 -2.51 -1.58 2.01; Ru(s) -1.58 0.83 0.14; Ru(s) -0.19 -1.56 0.01; Ru(s) 1.14 0.82 -0.04; Ru(s) 2.49 -1.50 0.08; Ru(s) -0.24 3.22 -0.04; Ru(s) -2.94 -1.56 -0.07; H(l) 0.72 -4.31 1.78; H(l) 4.45 0.45 1.82; H(l) -3.89 -0.19 2.43"}}, "notes": ["Ru(C2H5)Cp(CO)2* is bound differently on the clean face (Ru to 3 Ru; C to 3 Ru (×2); O to 1 Ru (×2)), so the two faces' values are of unlike states.", "In RPBE the reactant lies above the free molecule at this structure, so barriers and rates from that state mean little there."], "doubts": ["The barrier to getting through the layer from the gas has no estimate here, and may be what limits this step."], "run_times": ["a search for a fragment's layers with the learned potential PET-MAD (226 atoms): 10,704 s on 16 vCPUs (Intel Xeon).", "anneals by molecular dynamics, and relaxations with a learned potential, and not DFT (156 atoms): 127 s on one shared H100.", "relaxations with a learned potential, and not DFT (156 atoms): 4 s on one shared H100.", "rev-vdW-DF2 relaxation of a slab in our DFT code, 5 runs (156 atoms): 301 to 2,273 s each on 16 vCPUs (AMD EPYC, Intel Xeon).", "rev-vdW-DF2 single point on a slab in our DFT code, with a search for lower electronic states, 3 runs (156 to 178 atoms): 60 to 1,265 s each on 16 vCPUs (AMD EPYC, Intel Xeon).", "a search for a fragment's poses with the learned potential PET-MAD (122 atoms): 853 s on 16 vCPUs (AMD EPYC).", "a search for a step's saddles with the learned potential PET-MAD, 2 runs (122 to 178 atoms): 487 to 1,950 s each on 16 vCPUs (AMD EPYC).", "a search for a fragment's poses among spectators with the learned potential PET-MAD (178 atoms): 3,272 s on 16 vCPUs (Intel Xeon).", "rev-vdW-DF2 search for a saddle and its ends in our DFT code, with the learned potential PET-MAD choosing the steps (178 atoms): 2,940 s on 16 vCPUs (AMD EPYC).", "r²SCAN+rVV10 single point on a slab in our DFT code, with a search for lower electronic states, 2 runs (156 to 178 atoms): 653 to 933 s each on 16 vCPUs (Intel Xeon).", "optB88-vdW single point on a slab in our DFT code, with a search for lower electronic states, 2 runs (156 to 178 atoms): 106 to 422 s each on 16 vCPUs (AMD EPYC, Intel Xeon).", "RPBE single point on a slab in our DFT code, with a search for lower electronic states, 2 runs (156 to 178 atoms): 134 to 155 s each on 16 vCPUs (AMD EPYC, Intel Xeon).", "rev-vdW-DF2 force constants of an adsorbate by finite differences in our DFT code, 4 runs (178 atoms): 1,606 to 3,430 s each on 16 vCPUs (AMD EPYC, Intel Xeon)."]}